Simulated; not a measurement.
{"formula": "Sc6O5", "space_group": "C2/m", "property": "orbital make-up of the electronic states", "method": {"name": "r²SCAN, with Löwdin's projections of the states", "program": "our DFT code", "known_error": "In our tests on 61 crystals, our DFT code and VASP agreed within 0.05 eV on a centre and 1 point on a share nine times in ten, but another choice of orbitals often changes a share by 10 to 60% of itself, and typically moves a centre by 0.1 eV, or by 0.3 for an early metal's d and 0.7 for a metal's p."}, "notes": ["Our DFT code projects the states on free atoms' orbitals, made orthogonal by Löwdin's method, and our own script averages over energy, so counts and shares are approximate.", "A shell's centre is the mean energy of the middle 80% of its filled states, over all its element's atoms, and its marks are the means around their 10% and 90% points. Its count includes its share of the bonds, so a formally empty shell has one too.", "What a shell has below the lowest energy that is counted, as in the 2s bands of N, O and F, is left out, so its count can be short.", "Energies are from the Fermi level, and states are counted down to −12 eV. A shell may have gaps between its marks, so its centre is a mean and needn't be a level. Weight in a distant band can pull a mark far out, and the centre too.", "Densities of states are of both spins, and are converged to about 5%, except beside narrow peaks and in dips. Those at the Fermi level are averaged over about 0.1 eV, so beside a steep edge they take in its tail.", "The rest of the states lies in shells that aren't named, such as most elements' outer s, or in no orbital, as between the atoms. Most metals' empty p shells aren't projected on, so their neighbours' counts and shares take in part of that weight.", "The d shell of Sc is wide enough to take in part of the neighbours' states, so its weight in the filled states and at the Fermi level can be too high."], "values": {"filled_shells": {"Sc 3d": {"electrons_per_atom": 1.8, "centre_eV": -3.21, "lower_mark_eV": -7.8, "upper_mark_eV": -0.3}, "O 2p": {"electrons_per_atom": 5.0, "centre_eV": -7.21, "lower_mark_eV": -8.2, "upper_mark_eV": -6.4}}, "states_at_the_fermi_level_per_eV_per_atom": 0.47, "mean_states_per_eV_per_atom_in_ranges_from_the_fermi_level": {"−1.5 to 0 eV": 0.32, "−0.3 to 0 eV": 0.4, "0 to 0.3 eV": 0.58, "0 to 1.5 eV": 0.6}, "shares_at_the_fermi_level_percent": {"Sc 3d": 89, "O 2p": 6, "the rest": 5}, "states_at_the_fermi_level_per_eV_per_atom_of_its_element": {"Sc 3d": 0.77, "O 2p": 0.064}}, "structure": {"cell": {"a": 5.47, "b": 9.451, "c": 5.458, "beta": 109.57}, "sites": [["Sc", "4i", 0.2468, 0, 0.754], ["Sc", "8j", 0.2477, 0.1693, 0.2479], ["O", "2a", 0, 0, 0], ["O", "4g", 0, 0.3333, 0], ["O", "4h", 0, 0.1655, 0.5]], "relaxed_in": "r²SCAN", "starting_structure": "a calculated one from the Alexandria database"}, "ground_state": {"method": "r²SCAN", "program": "our DFT code", "energy_above_hull_meV_per_atom": 72, "magnetic_order": "none"}, "notes_on_the_results": {"notes": ["Within 1.5 eV of the Fermi level the density of states, per eV and atom and averaged over about 0.1 eV, is highest (0.76) at +1.10 eV. Within 1.5 eV of the Fermi level it is lowest (0.17) at the lower end of that range."]}, "run_times": {"this_property": ["Our DFT code, r²SCAN single point with density of states (11 atoms, 448 k-points, 2,925-point k-mesh for the density of states): 28 s on 16 vCPUs (AMD EPYC)."]}}